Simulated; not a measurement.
{"material": "CuZn(110) on C(111) (diamond structure)", "family": "metal films on covalent crystals", "design": {"metal": "CuZn(110)", "substrate": "diamond(111)"}, "interface": "CuZn(110) on C(111) (diamond structure)", "metal_structure": "caesium chloride", "model": "A clean film on a clean face, at 0 K. It is strained to a common cell with at least six of its atoms to a layer, and never to a smaller one or a multiple of that, even where the two lattices match, so it usually meets the face at many different sites. The work of adhesion is the work to part them, or twice the metal's surface energy if that is less. The contact angle follows from it by the Young–Dupré equation.", "method": "r²SCAN+rVV10 with PAW at 450 eV, in the DFT code. The learned potential PET-MAD searched for the face's reconstruction and the film's placing, and DFT relaxed the lowest that it found, with the ceramic's lower half held and the film's outer layers rigid. There is no dipole correction. The ceramic's surface energy is for a slab 32 Å thick, with four times the layers of the one under the film and all its atoms free, by r²SCAN+rVV10, with its own PAW datasets and a smooth cutoff centred on 450 eV, with a dipole correction and 0.05 eV of smearing. A slab half as thick gives the same within 1%. Each material's crystal, the ceramic's surface energy, the metal's and an insulator's band edges were calculated once beforehand, and aren't among this design's timed runs. The crystals and edges are from the DFT code, and a surface energy whose method isn't given above is from the DFT code.", "check_against_measurements": {"summary": "This method failed its check. The work of adhesion was compared with published wetting, mostly read at second hand. Nearly all is of liquid drops, whose works were divided by 0.78, the median ratio of the liquids' measured tensions to the calculated surface energies. On 27 pairs, changes were 0.65 J/m² off, where 0.45 was allowed and predicting none gives 0.61, and the values were 0.7 J/m² too high on average, perhaps because the measured faces were oxidised. Changes of metal on one crystal were 0.44 off, against 0.70, and changes of crystal 0.92, against 0.36. The angle was not scored, and the height and the barrier are unchecked. Only six of the listed crystals were compared, and no film of Sb, Bi or a compound.", "properties": {}}, "known_limit": "The work to part is the strained film's, while the metal's surface energy is the unstrained one. The contact angle, the cap on the work of adhesion and any interface energy therefore mix the two, and may be biased where the strain changes the film's area by over 5%, as it does in this cell. The size of that bias wasn't calculated.", "warnings": ["The film is perfectly ordered, and none of its elements is let gather at a face. Its contact angle is only formal."], "caution": "Some of these results are doubtful; see the notes after them.", "work_of_adhesion_J_per_m2": 1.01, "work_to_part_J_per_m2": 1.01, "work_to_part_before_sides_relax_J_per_m2": 1.48, "work_to_part_by_PET_MAD_J_per_m2": 0.76, "given_back_as_sides_relax_J_per_m2": {"film": 0.08, "ceramic": 0.38}, "contact_angle_degrees": 112, "metal_surface_energy_J_per_m2": 1.61, "ceramic_surface_energy_mean_of_both_faces_J_per_m2": 4.15, "first_layer_above_highest_ceramic_atom_angstrom": 2.02, "first_layer_to_nearest_ceramic_atom": {"Cu–C": {"least_angstrom": 2.08, "mean_angstrom": 2.32, "film_atoms": 5, "film_atoms_near_the_least": 4, "near_means_within_angstrom": 0.35}, "Zn–C": {"least_angstrom": 2.15, "mean_angstrom": 2.35, "film_atoms": 5, "film_atoms_near_the_least": 4, "near_means_within_angstrom": 0.35}}, "in_the_top_angstrom_of_a_cell_of_the_bare_face": "4 C", "area_angstrom2": 65.8, "film_principal_strains": [0.0603, 0.0388], "angle_as_laid_between_film_shortest_in_plane_bond_and_face_shortest_repeat_degrees": 19.1, "k_mesh": [4, 3, 1], "electron_barrier_with_HSE06_edges_eV": 3.65, "ceramic_HSE06_gap_on_its_mesh_eV": 5.34, "barrier_range_over_the_middle_atoms_eV": 0.29, "barrier_definition": "The bulk's HSE06 conduction edge, lined up on the electrostatic potential at the slab's middle atoms, less the slab's r²SCAN+rVV10 Fermi level. The range is the span of those atoms' line-ups. That span is between single sites of a thin, relaxed slab, and isn't the mean's error. In 173 test designs the innermost atoms alone moved the mean by at most about 0.25 eV.", "bulk_HSE06_and_r2SCAN_edges_seconds_on_16_CPUs": 7, "crystals": ["CuZn is indexed in Pm-3m, with a = 2.906 Å, as DFT relaxed it. It started from the Crystallography Open Database's entry 9008814, which PET-MAD relaxed first."], "structure_relaxed_by_PET_MAD": {"cell_angstrom": [[3.774, 6.537, 0.0], [-6.29, 6.537, 0.0], [0.0, 0.0, 26.253]], "elements": ["C", "C", "C", "C", "C", "C", "C", "C", "C", "C", "C", "C", "C", "C", "C", "C", "C", "C", "C", "C", "C", "C", "C", "C", "C", "C", "C", "C", "C", "C", "C", "C", "C", "C", "C", "C", "C", "C", "C", "C", "C", "C", "C", "C", "C", "C", "C", "C", "C", "C", "C", "C", "C", "C", "C", "C", "C", "C", "C", "C", "C", "C", "C", "C", "C", "C", "C", "C", "C", "C", "C", "C", "C", "C", "C", "C", "C", "C", "C", "C", "C", "C", "C", "C", "C", "C", "C", "C", "C", "C", "C", "C", "C", "C", "C", "C", "Zn", "Zn", "Zn", "Zn", "Zn", "Cu", "Cu", "Cu", "Cu", "Cu", "Zn", "Zn", "Zn", "Zn", "Zn", "Cu", "Cu", "Cu", "Cu", "Cu", "Zn", "Zn", "Zn", "Zn", "Zn", "Cu", "Cu", "Cu", "Cu", "Cu", "Zn", "Zn", "Zn", "Zn", "Zn", "Cu", "Cu", "Cu", "Cu", "Cu"], "positions_angstrom": [[0.572, 5.48, 5.502], [1.83, 7.659, 5.502], [-0.686, 3.302, 5.502], [-3.202, 7.659, 5.502], [-1.944, 9.838, 5.502], [-4.46, 5.48, 5.502], [-3.106, 11.962, 6.195], [-5.622, 7.604, 6.195], [-4.364, 9.783, 6.195], [-0.59, 7.604, 6.195], [-3.106, 3.247, 6.195], [-1.848, 5.425, 6.195], [-0.653, 4.736, 5.5], [0.605, 6.915, 5.5], [-1.911, 2.557, 5.5], [-4.427, 6.915, 5.5], [-3.169, 9.094, 5.5], [-1.911, 11.272, 5.5], [1.758, 4.796, 6.2], [3.016, 6.975, 6.2], [0.5, 2.618, 6.2], [-2.016, 6.975, 6.2], [-0.758, 9.154, 6.2], [-3.274, 4.796, 6.2], [-1.32, 5.12, 7.734], [-0.063, 7.299, 7.734], [-2.578, 2.941, 7.734], [-5.094, 7.299, 7.734], [-3.836, 9.478, 7.734], [-2.578, 11.657, 7.734], [1.295, 5.063, 7.754], [2.553, 7.242, 7.754], [0.037, 2.884, 7.754], [-2.479, 7.242, 7.754], [-1.221, 9.421, 7.754], [-3.737, 5.063, 7.754], [-2.516, 4.358, 8.259], [-1.258, 6.537, 8.259], [-0.0, 8.715, 8.259], [0.0, 0.0, 8.259], [1.258, 2.179, 8.259], [2.516, 4.358, 8.259], [-0.0, 4.358, 8.259], [1.258, 6.537, 8.259], [-1.258, 2.179, 8.259], [-3.774, 6.537, 8.259], [-2.516, 8.715, 8.259], [-1.258, 10.894, 8.259], [-2.519, 4.36, 9.911], [-1.26, 6.538, 9.912], [-0.003, 8.718, 9.91], [-0.002, 0.002, 9.909], [1.255, 2.181, 9.911], [2.513, 4.36, 9.91], [-0.008, 4.362, 9.74], [1.25, 6.541, 9.742], [-1.266, 2.183, 9.743], [-3.781, 6.541, 9.744], [-2.524, 8.72, 9.746], [-1.266, 10.898, 9.741], [0.051, 5.779, 10.314], [1.308, 7.96, 10.31], [-1.207, 3.602, 10.316], [-3.724, 7.96, 10.316], [-2.465, 10.138, 10.318], [-4.979, 5.778, 10.313], [2.468, 5.84, 10.339], [-0.047, 1.48, 10.335], [1.208, 3.661, 10.338], [-1.306, 8.017, 10.34], [-0.05, 10.198, 10.337], [-2.563, 5.839, 10.343], [-0.596, 6.161, 12.671], [0.655, 8.341, 12.609], [-1.842, 3.976, 12.705], [-4.39, 8.35, 12.634], [-3.093, 10.515, 12.716], [-5.636, 6.17, 12.666], [1.986, 6.111, 11.842], [-0.537, 1.764, 11.858], [0.73, 3.939, 11.842], [-1.793, 8.298, 11.863], [-0.527, 10.474, 11.843], [-3.05, 6.113, 11.853], [-1.909, 5.447, 12.695], [-0.614, 7.611, 12.615], [-3.148, 3.258, 12.655], [-5.66, 7.622, 12.601], [-4.41, 9.801, 12.662], [-3.167, 11.988, 12.691], [0.551, 5.488, 11.835], [1.819, 7.664, 11.851], [-0.704, 3.317, 11.836], [-3.216, 7.667, 11.858], [-1.959, 9.852, 11.845], [-4.484, 5.491, 11.837], [0.194, 9.282, 14.73], [-1.455, 13.062, 14.746], [-3.281, 16.941, 14.706], [1.244, 14.441, 14.863], [-4.262, 11.957, 14.709], [-0.292, 6.617, 14.708], [-2.172, 10.421, 14.755], [-3.783, 14.453, 14.97], [0.908, 11.922, 14.773], [-0.97, 15.753, 14.69], [-5.192, 13.691, 16.745], [-0.62, 11.116, 16.634], [-2.297, 15.078, 16.736], [2.206, 12.428, 16.761], [-3.399, 9.804, 16.759], [-1.057, 8.516, 16.716], [-2.862, 12.443, 16.713], [1.641, 9.809, 16.706], [-0.131, 13.681, 16.732], [-1.846, 17.642, 16.602], [0.26, 9.193, 18.697], [-1.501, 13.115, 18.697], [-3.262, 17.036, 18.697], [1.267, 14.422, 18.697], [-4.268, 11.807, 18.697], [-0.243, 6.578, 18.697], [-2.004, 10.5, 18.697], [-3.765, 14.422, 18.697], [0.764, 11.807, 18.697], [-0.998, 15.729, 18.697], [-5.149, 13.768, 20.752], [-0.62, 11.154, 20.752], [-2.381, 15.076, 20.752], [2.147, 12.461, 20.752], [-3.388, 9.846, 20.752], [-1.123, 8.539, 20.752], [-2.884, 12.461, 20.752], [1.644, 9.846, 20.752], [-0.117, 13.768, 20.752], [-1.878, 17.69, 20.752]]}, "structure_relaxed_by_DFT": {"cell_angstrom": [[3.774, 6.537, 0.0], [-6.29, 6.537, 0.0], [0.0, 0.0, 26.253]], "elements": ["C", "C", "C", "C", "C", "C", "C", "C", "C", "C", "C", "C", "C", "C", "C", "C", "C", "C", "C", "C", "C", "C", "C", "C", "C", "C", "C", "C", "C", "C", "C", "C", "C", "C", "C", "C", "C", "C", "C", "C", "C", "C", "C", "C", "C", "C", "C", "C", "C", "C", "C", "C", "C", "C", "C", "C", "C", "C", "C", "C", "C", "C", "C", "C", "C", "C", "C", "C", "C", "C", "C", "C", "C", "C", "C", "C", "C", "C", "C", "C", "C", "C", "C", "C", "C", "C", "C", "C", "C", "C", "C", "C", "C", "C", "C", "C", "Zn", "Zn", "Zn", "Zn", "Zn", "Cu", "Cu", "Cu", "Cu", "Cu", "Zn", "Zn", "Zn", "Zn", "Zn", "Cu", "Cu", "Cu", "Cu", "Cu", "Zn", "Zn", "Zn", "Zn", "Zn", "Cu", "Cu", "Cu", "Cu", "Cu", "Zn", "Zn", "Zn", "Zn", "Zn", "Cu", "Cu", "Cu", "Cu", "Cu"], "positions_angstrom": [[0.572, 5.48, 5.502], [1.83, 7.659, 5.502], [-0.686, 3.302, 5.502], [-3.202, 7.659, 5.502], [-1.944, 9.838, 5.502], [-4.46, 5.48, 5.502], [-3.106, 11.962, 6.195], [-5.622, 7.604, 6.195], [-4.364, 9.783, 6.195], [-0.59, 7.604, 6.195], [-3.106, 3.247, 6.195], [-1.848, 5.425, 6.195], [-0.653, 4.736, 5.5], [0.605, 6.915, 5.5], [-1.911, 2.557, 5.5], [-4.427, 6.915, 5.5], [-3.169, 9.094, 5.5], [-1.911, 11.272, 5.5], [1.758, 4.796, 6.2], [3.016, 6.975, 6.2], [0.5, 2.618, 6.2], [-2.016, 6.975, 6.2], [-0.758, 9.154, 6.2], [-3.274, 4.796, 6.2], [-1.32, 5.12, 7.734], [-0.063, 7.299, 7.734], [-2.578, 2.941, 7.734], [-5.094, 7.299, 7.734], [-3.836, 9.478, 7.734], [-2.578, 11.657, 7.734], [1.295, 5.063, 7.754], [2.553, 7.242, 7.754], [0.037, 2.884, 7.754], [-2.479, 7.242, 7.754], [-1.221, 9.421, 7.754], [-3.737, 5.063, 7.754], [-2.516, 4.358, 8.259], [-1.258, 6.537, 8.259], [0.0, 8.715, 8.259], [0.0, 0.0, 8.259], [1.258, 2.179, 8.259], [2.516, 4.358, 8.259], [0.0, 4.358, 8.259], [1.258, 6.537, 8.259], [-1.258, 2.179, 8.259], [-3.774, 6.537, 8.259], [-2.516, 8.715, 8.259], [-1.258, 10.894, 8.259], [-2.517, 4.358, 9.907], [-1.26, 6.537, 9.908], [-0.002, 8.718, 9.908], [-0.001, -0.0, 9.907], [1.257, 2.18, 9.908], [2.515, 4.359, 9.905], [-0.008, 4.361, 9.735], [1.251, 6.54, 9.737], [-1.265, 2.183, 9.74], [-3.78, 6.539, 9.74], [-2.523, 8.72, 9.742], [-1.265, 10.898, 9.737], [0.052, 5.777, 10.314], [1.311, 7.958, 10.315], [-1.206, 3.601, 10.314], [-3.72, 7.957, 10.318], [-2.464, 10.139, 10.318], [-4.979, 5.777, 10.317], [2.467, 5.838, 10.34], [-0.048, 1.48, 10.341], [1.21, 3.661, 10.338], [-1.307, 8.017, 10.344], [-0.049, 10.198, 10.342], [-2.563, 5.836, 10.344], [-0.587, 6.159, 12.659], [0.651, 8.346, 12.603], [-1.814, 3.966, 12.722], [-4.383, 8.35, 12.628], [-3.087, 10.509, 12.715], [-5.62, 6.167, 12.674], [1.998, 6.102, 11.833], [-0.529, 1.759, 11.853], [0.739, 3.933, 11.834], [-1.785, 8.293, 11.854], [-0.516, 10.468, 11.84], [-3.037, 6.105, 11.847], [-1.908, 5.449, 12.714], [-0.616, 7.61, 12.63], [-3.15, 3.254, 12.672], [-5.649, 7.614, 12.611], [-4.413, 9.8, 12.661], [-3.177, 11.987, 12.712], [0.554, 5.488, 11.828], [1.823, 7.662, 11.846], [-0.704, 3.319, 11.825], [-3.211, 7.664, 11.848], [-1.96, 9.852, 11.837], [-4.48, 5.49, 11.834], [0.199, 9.348, 14.741], [-1.462, 13.084, 14.756], [-3.294, 16.952, 14.705], [1.246, 14.494, 14.854], [-4.286, 11.998, 14.704], [-0.297, 6.698, 14.649], [-2.189, 10.455, 14.715], [-3.79, 14.471, 14.951], [0.912, 12.002, 14.718], [-0.976, 15.779, 14.642], [-5.181, 13.699, 16.718], [-0.607, 11.126, 16.609], [-2.284, 15.047, 16.705], [2.232, 12.411, 16.718], [-3.394, 9.815, 16.727], [-1.056, 8.499, 16.692], [-2.858, 12.414, 16.687], [1.656, 9.82, 16.693], [-0.088, 13.687, 16.705], [-1.839, 17.622, 16.591], [0.269, 9.198, 18.639], [-1.492, 13.12, 18.639], [-3.254, 17.042, 18.639], [1.275, 14.427, 18.639], [-4.26, 11.812, 18.639], [-0.235, 6.583, 18.639], [-1.996, 10.505, 18.639], [-3.757, 14.427, 18.639], [0.772, 11.812, 18.639], [-0.989, 15.734, 18.639], [-5.141, 13.774, 20.694], [-0.612, 11.159, 20.694], [-2.373, 15.081, 20.694], [2.156, 12.466, 20.694], [-3.38, 9.852, 20.694], [-1.115, 8.544, 20.694], [-2.876, 12.466, 20.694], [1.652, 9.852, 20.694], [-0.109, 13.774, 20.694], [-1.87, 17.695, 20.694]]}, "notes_on_the_results": {"warnings": ["The film lies on a thinner slab than the surface energy is for, and wasn't tried on a thicker one."]}, "run_times": ["search of a film's placings with PET-MAD (136 atoms): 108 s on 16 vCPUs (AMD EPYC).", "r²SCAN+rVV10 relaxation of a slab, 5 runs (40 to 136 atoms): 104 to 369 s each on 16 vCPUs (AMD EPYC, Intel Xeon).", "r²SCAN+rVV10 levels of a slab (136 atoms): 82 s on 16 vCPUs (Intel Xeon)."]}